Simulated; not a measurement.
{"formula": "Pb2HgO2Cl2", "space_group": "C2/m", "property": "Seebeck coefficient against doping and temperature", "of": {"carriers": "electrons"}, "method": {"name": "Boltzmann equation at a constant relaxation time, on r²SCAN's bands with spin–orbit coupling and without rVV10", "program": "The DFT code and BoltzTraP2 26.3.1", "known_error": "In our only tests with gaps over 1 eV in r²SCAN, on three oxides and TiCoSb, whose gaps reach 2.2 eV, it fell short of all 14 measured coefficients, typically by a third."}, "notes": ["BoltzTraP2 interpolated the bands from 282 k-points that symmetry leaves distinct, and misses further points near the edges by about 1 meV.", "Each mass is that of one parabolic band with as many electrons and the same conductivity or Seebeck coefficient.", "The values without an axis are for grains of all orientations side by side. In so low a symmetry the axes are the conductivity's principal ones, which are found anew at each doping and temperature.", "While one sign of carrier conducts, the coefficient depends on how the relaxation time changes with energy, and not on its length. The second set of values has scattering in proportion to the density of states, which in doped crystals missed measurements by more, nearly always falling short, and sometimes had the wrong sign.", "The highest power factor is sought among the dopings of 10¹⁷ to 10²¹ per cm³ that give the coefficient the carriers' own sign, and leave the Fermi level within 0.5 eV of the gap.", "Doping only moves the Fermi level in the static crystal's bands, which is crude at 10²¹ per cm³. Phonon drag and polarons are left out, and whether the crystal can be so doped or so heated isn't calculated.", "The remaining notes are on the crystal's structure and ground state.", "The gap in r²SCAN+rVV10 is typically 20 to 30% too narrow, by our tests.", "With spin–orbit coupling a gap in r²SCAN+rVV10 is usually too narrow, so it needn't be nearer the real one than the gap without."], "values": {"net_doping_per_cm3": [1e+18, 1e+19, 1e+20, 1e+21], "seebeck_coefficient_microvolt_per_K": {"300 K": [-480, -291, -141, -44], "600 K": [-608, -412, -227, -86], "900 K": [-674, -476, -284, -118]}, "seebeck_coefficient_with_scattering_by_density_of_states_microvolt_per_K": {"300 K": [-378, -190, -66, -9], "600 K": [-503, -308, -138, -25], "900 K": [-577, -380, -194, -46]}, "seebeck_coefficient_by_axis_microvolt_per_K": {"best conducting": {"300 K": [-479, -290, -140, -44], "600 K": [-607, -410, -226, -83], "900 K": [-672, -474, -281, -114]}, "second": {"300 K": [-466, -277, -132, -43], "600 K": [-597, -400, -220, -84], "900 K": [-668, -470, -279, -117]}, "third": {"300 K": [-514, -324, -158, -47], "600 K": [-629, -431, -240, -91], "900 K": [-687, -489, -294, -126]}}, "conductivity_over_relaxation_time_1e18_per_ohm_m_s": {"300 K": [0.047, 0.47, 4.4, 33], "600 K": [0.041, 0.41, 4.0, 31], "900 K": [0.035, 0.35, 3.4, 27]}, "conductivity_over_relaxation_time_by_axis_1e18_per_ohm_m_s": {"best conducting": {"300 K": [0.062, 0.61, 5.7, 43], "600 K": [0.053, 0.53, 5.1, 40], "900 K": [0.045, 0.45, 4.4, 35]}, "second": {"300 K": [0.055, 0.53, 4.5, 32], "600 K": [0.043, 0.42, 3.9, 30], "900 K": [0.035, 0.35, 3.4, 26]}, "third": {"300 K": [0.026, 0.26, 2.9, 25], "600 K": [0.028, 0.28, 2.8, 24], "900 K": [0.026, 0.26, 2.5, 21]}}, "fermi_level_above_the_conduction_band_bottom_eV": {"300 K": [-0.07, -0.01, 0.08, 0.27], "600 K": [-0.21, -0.09, 0.04, 0.25], "900 K": [-0.39, -0.21, -0.02, 0.22]}, "conductivity_mass_in_electron_masses": {"300 K": [0.59, 0.6, 0.65, 0.84], "600 K": [0.68, 0.69, 0.71, 0.91], "900 K": [0.8, 0.8, 0.82, 1.0]}, "seebeck_mass_in_electron_masses": {"300 K": [0.9, 0.95, 1.2, 1.5], "600 K": [1.2, 1.2, 1.3, 1.5], "900 K": [1.4, 1.4, 1.4, 1.5]}, "highest_power_factor_over_relaxation_time_1e10_W_per_m_K2_s": {"300 K": 9.2, "600 K": 26, "900 K": 41}, "doping_at_that_power_factor_per_cm3": {"300 K": 2e+20, "600 K": 4e+20, "900 K": 6e+20}, "seebeck_coefficient_at_that_power_factor_microvolt_per_K": {"300 K": -109, "600 K": -134, "900 K": -155}, "gap_of_these_bands_eV": 2.43}, "structure": {"cell": {"a": 11.723, "b": 3.907, "c": 7.841, "beta": 123.06}, "sites": [["Pb", "4i", 0.18, 0, 0.753], ["Hg", "2a", 0, 0, 0], ["O", "4i", 0.1933, 0, 0.0653], ["Cl", "4i", 0.4314, 0, 0.662]], "relaxed_in": "r²SCAN+rVV10", "starting_structure": "a calculated one from the Materials Project"}, "ground_state": {"method": "r²SCAN+rVV10", "program": "dft", "energy_above_hull_meV_per_atom": 0, "magnetic_order": "none"}, "notes_on_the_results": {"notes": ["The bands have a gap of 2.43 eV, against a gap of 2.64 eV without spin–orbit coupling.", "Within 0.3 eV of their bottom, the conduction bands have minima at the zone-boundary point k = (1, 0, −0.5) (one valley) and at a point near k = (0.01, 0.32, −0.01) (2 valleys, 0.06 eV higher). Here k is in the reciprocal axes of the conventional cell. Valleys with a barrier of under 15 meV between them count as one."]}, "run_times": {"this_property": ["r²SCAN single point, 2 runs (7 atoms): 6 s (60 k-points) and 9 s (288 k-points) on 4 vCPUs (AMD EPYC).", "r²SCAN single point with band energies, 2 runs (7 atoms, 60 k-points): 8 s (bands at 29 k-points) and 15 s (bands at 150 k-points) on 4 vCPUs (AMD EPYC).", "r²SCAN+SOC single point with band energies, 3 runs (7 atoms, 60 k-points): from 7 s (bands at 49 k-points) to 19 s (bands at 184 k-points) on 16 vCPUs (AMD EPYC), summing to 37 s.", "BoltzTraP2, band interpolation and Boltzmann transport (7 atoms, 5 bands, 282 irreducible k-points): 8 s on 4 vCPUs (AMD EPYC).", "BoltzTraP2, band interpolation and search for valleys (7 atoms, 5 bands, 282 irreducible k-points): 5 s on 4 vCPUs (AMD EPYC).", "Together these used 13 vCPU-minutes."]}}